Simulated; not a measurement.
{"formula": "MgSb2O4", "space_group": "P4_2/mbc", "property": "point defect", "of": {"defect": "Sn on Sb's site"}, "method": {"name": "HSE06 supercell at one k-point, with the atoms held where r²SCAN left them after a search in PBEsol, and corrected for its size", "program": "VASP 6.6.1, with our DFT code for the band gap and the permittivities, and pydefect 0.10.1 for the correction", "known_error": "Twenty donors' levels were 0.13 eV from measured ones on average, but the eight deeper than 0.1 eV were 0.3 off and the worst 1.2; it binds localised holes less deeply than our study in r²SCAN, by up to 2 eV in the widest gaps."}, "notes": ["Charges from +1 to −1 were calculated, in a supercell of 56 atoms whose images lie 10.4 Å apart. There, at one mean-value k-point, away from Γ, VASP relaxed seven defect structures with PBEsol, and then, with r²SCAN, the best at each charge that the defect held. A relaxation stops, often at its first step in the second functional, once it is predicted to gain under 4 meV more in the first or 8 meV in the second, and that gain is counted. One that runs out of steps may have up to 50 meV left. The size correction (after Kumagai and Oba) uses a static permittivity of 8.3 to 10.5 by axis.", "Only the nearest neighbours are listed, so longer bonds may be left out.", "The remaining notes are on the crystal's structure and ground state.", "The gap in r²SCAN is typically 20 to 30% too narrow, by our tests."], "caution": "Some of these results are doubtful; see the notes after them.", "values": {"host_band_gap_eV": 3.42, "stable_charges": [0, -1], "further_charges_may_be_stable": true, "transition_levels": [{"charges": "0/-1", "above_valence_band_eV": 1.36, "below_conduction_band_eV": 2.07}]}, "structure": {"cell": {"a": 8.506, "c": 5.957}, "sites": [["Mg", "4d", 0, 0.5, 0.25], ["Sb", "8h", 0.1651, 0.1751, 0], ["O", "8g", 0.1773, 0.6773, 0.25], ["O", "8h", 0.1341, 0.4002, 0]], "relaxed_in": "r²SCAN", "starting_structure": "a calculated one from the Materials Project"}, "ground_state": {"method": "r²SCAN", "program": "our DFT code", "energy_above_hull_meV_per_atom": 0, "magnetic_order": "none"}, "notes_on_the_results": {"notes": ["VASP then ran HSE06 on three of the defect's structures and on the perfect cell, with the atoms held. Those are the states that were stable in r²SCAN or might become so, and the hybrid hasn't tested any other charge. The valence-band top is the perfect cell's highest level, moved by r²SCAN's step from its k-point to the true top, and the gap of 3.4 eV is HSE06's by our DFT code. These values leave out spin–orbit coupling, which narrows the ground state's gap by 0.02 eV.", "As the Fermi level rises through the gap, the defect's charge goes from 0 to −1. (0/−1) lies 1.36 eV above the valence-band top and 2.07 eV below the conduction-band bottom. No positive state was found to be stable in the gap (but no starting structure put a second hole into the first one's distortion).", "Counting from the valence-band top, the study from r²SCAN's energies, in the same gap, has (0/−1) at 1.58 eV. That study's energy at a charge of 0 isn't plain r²SCAN's, whose self-interaction tends to spread a carrier. The trapped hole's energy is taken from its orbital, as calculated in the same structure without that carrier.", "At a charge of −1, it has 3 O at 2.05 to 2.11 Å, where Sb had 3 O at 1.93 to 2.00 Å. At a charge of 0, with one unpaired electron and 62% of the atoms' spin on one Sn and one O, it has 3 O at 1.98 to 2.03 Å, where Sb had 3 O at 1.93 to 2.00 Å.", "With self-interaction taken out, the study in r²SCAN traps a hole 1.58 eV from the valence-band top, at a charge of 0. Methods can differ by half an eV or more on such a carrier, even on one structure.", "At a charge of +1, r²SCAN's own state would be stable. It is left out, since this method can't put a further hole's energy on the same footing as the trapped first one's, so the defect may well turn positive.", "HSE06 often makes so wide a gap too narrow, by a few tenths of an eV or, in the widest, by over 2 eV, so levels may lie further from one edge or both than is given, and one just inside the true gap may be missed."]}, "run_times": {"this_property": ["Our DFT code, r²SCAN single point (28 atoms, 24 k-points): 15 s on 4 vCPUs (Intel Xeon Platinum 8175M).", "Our DFT code, HSE06 single point (28 atoms, 36 k-points): 1.9 min on 16 vCPUs (AMD EPYC).", "Our DFT code, r²SCAN single point with band energies (28 atoms, 54 k-points, bands at 4 k-points): 14 s on 4 vCPUs (Intel Xeon 6975P-C).", "Our DFT code, r²SCAN DFPT Γ-point phonons, permittivity and Born charges with their ground state (28 atoms, 54 k-points, further k-points of its own for the field's response): 5.7 min on 4 vCPUs (AMD EPYC 9R45).", "pydefect, finite-size charge corrections, 14 runs: 2 to 3 s each on 4 vCPUs, summing to 32 s.", "Its runs, timed or not, include those on the perfect crystal, and the semilocal search for the defect's structures."]}}